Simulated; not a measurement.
{"formula": "MgPt9Zn2", "space_group": "P4/mmm", "property": "relaxed structure and formation energy", "method": {"name": "r²SCAN", "program": "our DFT code", "known_error": "On alloys and other crystals with few anions or none in our tests, it missed measured formation enthalpies by 0.05 eV per atom and volumes by 1.5% on average. Its competing phases and elements may have used any of our builds. Put on one zero, their energies agreed within 0.13 meV per atom in nine of ten, but about one magnetic run in fifty ended in another state."}, "notes": ["A learned potential took the relaxation's first steps, and DFT finished it. No distortion of lower symmetry was looked for, except any that an order of spins or orbitals brings, so the crystal may be unstable against one.", "The values with spin–orbit coupling rest on a further run, with no atom moved. All the others leave it out. In our tests on six compounds, our DFT code and VASP differed by 0.01 eV per atom on average in the coupling's effect on the formation energy.", "The hull is built from a list of measured and predicted phases of these elements, in the same method. Most of those were relaxed by a learned potential and then loosely by DFT, which in a few left the potential's cell as it was.", "In our tests the cohesive energies of 22 transition metals missed by 0.4 eV per atom on average, and a compound carries its elements' errors in proportion.", "The states at the Fermi level are averaged over about 0.1 eV.", "A label such as Pt1 counts that element's sites, in the structure's order.", "The formation energy is relative to hcp Mg, fcc Pt and hcp Zn.", "Our list of phases has no other structure of this formula, so none was compared."], "values": {"formation_energy_eV_per_atom": -0.453, "energy_above_hull_meV_per_atom": 0, "cohesive_energy_eV_per_atom": 5.1, "band_gap_eV": 0.0, "states_at_fermi_level_per_eV_per_atom": 0.9, "unenhanced_sommerfeld_coefficient_mJ_per_K2_per_mol_of_atoms": 2.13, "density_g_per_cm3": 17.74, "volume_Å3_per_atom": 14.9, "magnetic_order": "none", "formation_energy_with_spin_orbit_eV_per_atom": -0.425, "band_gap_with_spin_orbit_eV": 0.0, "states_at_fermi_level_with_spin_orbit_per_eV_per_atom": 0.95, "dimensions_of_bonding": 3, "is_polar": false, "nearest_neighbours_Å": {"Pt–Zn": 2.74, "Pt–Pt": 2.75, "Mg–Pt": 2.76}, "neighbours": {"Mg": "12 Pt (4 at 2.76 and 8 at 2.78 Å) [cuboctahedron]", "Pt1": "4 Mg at 2.76 Å and 8 Pt at 2.78 Å [cuboctahedron]", "Pt2": "4 Zn at 2.74 Å and 8 Pt at 2.76 Å [cuboctahedron]", "Pt3": "8 Pt (4 at 2.75 and 4 at 2.76 Å) and 4 Zn at 2.76 Å [cuboctahedron]", "Pt4": "8 Pt (2 at 2.75, 4 at 2.76 and 2 at 2.78 Å), 2 Zn at 2.76 Å and 2 Mg at 2.78 Å [cuboctahedron]", "Zn": "12 Pt (4 at 2.74 and 8 at 2.76 Å) [cuboctahedron]"}, "shortest_distances_of_other_pairs_Å": {"Zn–Zn": 3.85, "Mg–Mg": 3.91, "Mg–Zn": 3.93}, "lowest_mixture_of_other_formulas": [{"formula": "MgPt6Zn", "space_group": "P4/mmm", "share_of_atoms": 0.667, "formation_energy_eV_per_atom": -0.497, "structure_is_from": "Alexandria"}, {"formula": "Pt3Zn", "space_group": "Pm-3m", "share_of_atoms": 0.333, "formation_energy_eV_per_atom": -0.364, "structure_is_from": "the Materials Project"}], "energy_above_that_mixture_meV_per_atom": 0}, "structure": {"cell": {"a": 3.907, "c": 11.716}, "sites": [["Mg", "1a", 0, 0, 0], ["Pt", "1c", 0.5, 0.5, 0], ["Pt", "2e", 0, 0.5, 0.5], ["Pt", "2h", 0.5, 0.5, 0.334], ["Pt", "4i", 0, 0.5, 0.1693], ["Zn", "2g", 0, 0, 0.3356]], "relaxed_in": "r²SCAN", "before_relaxation": {"source": "a calculated one from the Alexandria database", "space_group": "P4/mmm", "cell": {"a": 3.942, "c": 11.818}, "sites": [["Mg", "1a", 0, 0, 0], ["Pt", "1c", 0.5, 0.5, 0], ["Pt", "2e", 0, 0.5, 0.5], ["Pt", "2h", 0.5, 0.5, 0.3342], ["Pt", "4i", 0, 0.5, 0.1691], ["Zn", "2g", 0, 0, 0.3354]]}}, "notes_on_the_results": {"notes": ["The relaxed crystal is itself among the listed phases, one from Alexandria.", "No lower state came from starting with parallel or opposed spins."]}, "run_times": {"relaxation_and_ground_state": ["The learned potential PET-MAD, first guess at the structure, which DFT may not use (12 atoms): 13 s on 4 vCPUs (AMD EPYC).", "Our DFT code, r²SCAN single point, 12 runs (12 atoms): from 12 s (243 k-points, light settings) to 25 s (486 k-points) on 4 vCPUs (AMD EPYC), summing to 3.9 min.", "Our DFT code, r²SCAN single point, 2 runs (12 atoms, 243 k-points, spin-polarised, light settings): 7 to 18 s each on 16 vCPUs (AMD EPYC).", "Our DFT code, r²SCAN relaxation (12 atoms, 196 k-points, 5 steps): 10 s on 16 vCPUs (AMD EPYC).", "Our DFT code, r²SCAN single point with band energies (12 atoms, 256 k-points, bands at 126 k-points): 8 s on 16 vCPUs (AMD EPYC).", "Our DFT code, r²SCAN single point with density of states (12 atoms, 128 k-points, 1,024-point k-mesh for the density of states): 29 s on 4 vCPUs (AMD EPYC).", "Our DFT code, r²SCAN+SOC single point with density of states (12 atoms, 128 k-points, 1,024-point k-mesh for the density of states): 33 s on 16 vCPUs (AMD EPYC).", "Together these used 39 vCPU-minutes."]}}